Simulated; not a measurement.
{"formula": "PbO2", "space_group": "Pbcn", "property": "point defect", "of": {"defect": "interstitial O"}, "method": {"name": "r²SCAN supercell at one k-point, searched from several starting structures in PBEsol, corrected for its size, and set against HSE06's band edges", "program": "VASP 6.6.1, with our DFT code for the band edges and the permittivity, and pydefect 0.10.1 for the correction", "known_error": "This sort of defect wasn't checked systematically, but donors' levels deeper than 0.1 eV were 0.4 eV from measured ones on average, and anion vacancies' 0.6 eV; formation energies were 0.5 eV off for Schottky and Frenkel pairs, nearly all in halides, and a like calculation of neutral oxygen vacancies was 0.8 eV off; those tests had no host whose gap r²SCAN closes."}, "notes": ["Charges from +4 to −2 were calculated, in a supercell of 48 atoms whose images lie 9.5 Å apart. There, at one mean-value k-point, away from Γ, VASP relaxed 27 defect structures with PBEsol, and then, with r²SCAN, the best at each charge that the defect held. A relaxation stops, often at its first step in the second functional, once it is predicted to gain under 4 meV more in the first or 8 meV in the second, and that gain is counted. One that runs out of steps may have up to 50 meV left. The size correction (after Kumagai and Oba) uses a static permittivity of 18 to 23 by axis, from our DFT code's perturbation theory with r²SCAN. That functional gives this crystal next to no gap, so the permittivity is a rough one, from a coarse k-mesh that avoids the points of high symmetry, and with the response to a field in HSE06.", "Only the nearest neighbours are listed, so longer bonds may be left out.", "The values leave out spin–orbit coupling."], "caution": "Some of these results are doubtful; see the notes after them.", "structure": {"cell": {"a": 5.044, "b": 5.949, "c": 5.479}, "sites": [["Pb", "4c", 0, 0.179, 0.25], ["O", "8d", 0.2325, 0.0958, 0.5722]], "relaxed_in": "r²SCAN", "starting_structure": "a measured one from the Crystallography Open Database"}, "values": {"host_band_gap_eV": 0.2, "stable_charges": null, "transition_levels": null, "formation_energy_with_fermi_level_at_valence_band_top_eV": {"+1": null}, "formation_energy_with_fermi_level_in_mid_gap_eV": null, "growth_for_these_energies": {"chemical_potentials_from_elements_at_0_K_eV": {"O": -0.25}, "in_equilibrium_with": ["solid Pb₃O₄ from the Materials Project"]}}, "ground_state": {"method": "r²SCAN", "program": "our DFT code", "energy_above_hull_meV_per_atom": 0, "magnetic_order": "none"}, "notes_on_the_results": {"notes": ["Aligned by the mean electrostatic potential, HSE06's valence-band top lies 0.69 eV below r²SCAN's, and its conduction-band bottom 0.46 eV below r²SCAN's, whose bands overlap by 0.03 eV with the supercell's settings. Since its bands meet or nearly do, r²SCAN's edges needn't be the same states as HSE06's, so whatever rests on them is rough. Unless it is said below, a deep level stays put while those edges move, so its depth changes by that edge's shift.", "It isn't known whether the defect can turn negative.", "At a charge of −2, it has 4 Pb at 2.22 to 2.61 Å and 4 O at 2.45 to 2.66 Å, and 2 O atoms have moved 0.8 Å away from it.", "At a charge of +2 it or the atoms near it can rearrange, but the best such structure that was found misses being stable by 0.76 eV where it comes nearest: it has 2 O at 1.43 Å.", "By these energies the crystal can't form from O₂ at 1000 K and 1 bar (−1.10 eV for O), so the growth that needs the least of that gas is taken, whether or not it is the best.", "These further numbers aren't settled. By r²SCAN's own states, at +4, +3, +2, +1, 0, −1 and −2, (+1/0) lies 1.22 eV inside the conduction band, and (+2/+1) lies 1.31 eV inside the conduction band.", "Whether a charge more negative than +1 is stable isn't known, since that turns on an energy that this method can't give.", "These numbers aren't settled, and are only for information. The charges that came out stable are +1 and 0. With the Fermi level at the valence-band top, the formation energy came out at −1.56 eV or less at a charge of +1, −1.48 eV or less at 0, 5.20 eV at −1 and 7.53 eV at −2. A bound isn't a run's energy, but that of the next charge with a weakly bound carrier added. In mid-gap the formation energy came out at −1.48 eV or less.", "With the Fermi level at the valence-band top, the formation energy is −0.63 eV at a charge of +4 and −1.47 eV at +3. By these runs those charges are never stable, and in a larger cell the defect may not keep them.", "Another form of this crystal is 2 meV per atom lower, so this one may be unstable to a distortion that this supercell can't hold.", "The remaining notes are on the crystal's structure and ground state.", "The ground state's bands, in r²SCAN, touch or overlap only slightly, and that functional can close a real gap."]}, "run_times": {"this_property": ["Our DFT code, r²SCAN single point (12 atoms, 54 k-points): 4 s on 4 vCPUs (AMD EPYC 9R45).", "Our DFT code, HSE06 single point with band energies, 3 runs (12 atoms, 108 k-points, bands at 4 k-points): 75 to 94 s each on 16 vCPUs (AMD EPYC), summing to 4.3 min.", "Our DFT code, r²SCAN single point with band energies (12 atoms, 108 k-points, bands at 4 k-points): 5 s on 4 vCPUs (AMD EPYC 9R45).", "Our DFT code, r²SCAN DFPT permittivity and Born charges with their ground state, stopped by an error (12 atoms, 54 k-points): 2.1 min on 16 vCPUs (AMD EPYC).", "Our DFT code, HSE06 DFPT permittivity and Born charges with their ground state (12 atoms, 54 k-points): 6.7 min on 16 vCPUs (Intel Xeon 6975P-C).", "Our DFT code, r²SCAN DFPT Γ-point phonons with their ground state (12 atoms, 54 k-points): 12 min on 16 vCPUs (Intel Xeon).", "pydefect, finite-size charge corrections, 27 runs: 1 to 3 s each on 4 vCPUs (AMD EPYC), summing to 58 s.", "Its runs, timed or not, include those on the perfect crystal, and any on an element, but not those behind its hull of competing phases."]}}